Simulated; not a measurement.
{"formula": "C12H9BrClN3O4", "space_group": "P-1", "property": "effective masses", "method": {"name": "r²SCAN+rVV10 without spin–orbit coupling or phonons, as the bare bands' conductivity masses, averaged over each edge's carriers at 300 K", "program": "The DFT code and BoltzTraP2 26.3.1"}, "notes": ["A carrier's mass is the harmonic mean over directions.", "The distance to the next band is the least at one k-point, among the states within 0.1 eV of the edge.", "A density-of-states mass gives the effective density of states at 300 K, and can lie under the conductivity mass where a band isn't parabolic.", "Values are capped at 50 mₑ. A heavier mass is only rough, and the interpolation's noise can make it far too light.", "Coordinates of k are in the reciprocal axes of the conventional cell.", "The remaining notes are on the crystal's structure and ground state.", "In a crystal of molecules, the gap in r²SCAN+rVV10 was typically 35 to 45% narrower than by G₀W₀ in our tests."], "structure": {"cell": {"a": 6.141, "b": 10.003, "c": 11.375, "alpha": 98.09, "beta": 105, "gamma": 94.47}, "sites": [["C", "2i", 0.037, 0.3686, 0.3419], ["C", "2i", 0.0588, 0.1012, 0.8411], ["C", "2i", 0.1061, 0.23, 0.9118], ["C", "2i", 0.1406, 0.7022, 0.6245], ["C", "2i", 0.1739, 0.0601, 0.7549], ["C", "2i", 0.213, 0.6505, 0.8605], ["C", "2i", 0.2724, 0.3204, 0.8937], ["C", "2i", 0.3376, 0.1528, 0.738], ["C", "2i", 0.3464, 0.7462, 0.7084], ["C", "2i", 0.3828, 0.7226, 0.8302], ["C", "2i", 0.387, 0.2851, 0.8048], ["C", "2i", 0.4559, 0.6071, 0.2232], ["H", "2i", 0.0156, 0.2575, 0.9796], ["H", "2i", 0.1112, 0.4523, 0.197], ["H", "2i", 0.1335, 0.9589, 0.7015], ["H", "2i", 0.2273, 0.6258, 0.9519], ["H", "2i", 0.2837, 0.3928, 0.5052], ["H", "2i", 0.3139, 0.4203, 0.9503], ["H", "2i", 0.3556, 0.4675, 0.3854], ["H", "2i", 0.4798, 0.8011, 0.6816], ["H", "2i", 0.4586, 0.2386, 0.102], ["O", "2i", 0.1387, 0.1131, 0.1973], ["O", "2i", 0.2306, 0.956, 0.0736], ["O", "2i", 0.2828, 0.5529, 0.1387], ["O", "2i", 0.4819, 0.4221, 0.6706], ["N", "2i", 0.0127, 0.6045, 0.7754], ["N", "2i", 0.1157, 0.9958, 0.1421], ["N", "2i", 0.2437, 0.4079, 0.4158], ["Br", "2i", 0.0805, 0.7415, 0.4633], ["Cl", "2i", 0.4814, 0.1007, 0.6308]], "relaxed_in": "r²SCAN+rVV10", "starting_structure": "a measured one from the Crystallography Open Database"}, "values": {"electron_mass_mₑ": "over 50", "electron_masses_by_direction_mₑ": {"at 15° from a": "over 50", "at 7° from [1−11]": "over 50", "at 10° from [011]": "over 50"}, "electron_density_of_states_mass_mₑ": 15, "effective_density_of_conduction_states_at_300_K_per_cm3": 1.5e+21, "conduction_bottom_at": "zone-boundary point k = (0.5, 0, −0.5)", "distance_to_the_next_conduction_band_eV": 0.14, "hole_mass_mₑ": 49, "hole_masses_by_direction_mₑ": {"at 9° from a": 31, "at 13° from the normal to the ab plane": "over 50", "at 14° from b": "over 50"}, "hole_density_of_states_mass_mₑ": 19, "effective_density_of_valence_states_at_300_K_per_cm3": 2.1e+21, "valence_top_at": "near k = (0.43, 0.26, −0.56)", "distance_to_the_next_valence_band_eV": 0.0}, "ground_state": {"method": "r²SCAN+rVV10", "program": "dft", "energy_above_hull_meV_per_atom": 363, "magnetic_order": "none"}, "notes_on_the_results": {"notes": ["The conduction band comes within 0.02 eV of its bottom at a point near k = (0.43, 0.26, −0.56) too.", "Electrons, whose edge lies at the zone-boundary point k = (0.5, 0, −0.5): 52 mₑ at 15° from a, 240 at 7° from [1−11] and 530 at 10° from [011], with a harmonic mean of 120. Their band comes within 0.02 eV of that edge at a point near k = (0.43, 0.26, −0.56), where the gap counts as direct. Their density-of-states mass, with all bands and valleys, is 15.4 mₑ. At the edge's own wavevector, the next band lies 0.15 eV higher. Among the states within 0.1 eV of the edge, that vertical distance falls to about 0.14 eV.", "Holes, whose edge lies at a point near k = (0.43, 0.26, −0.56): 31.4 mₑ at 9° from a, 65 at 13° from the normal to the ab plane and 74 at 14° from b, with a harmonic mean of 49.3. Their density-of-states mass, with all bands and valleys, is 18.9 mₑ. At the edge's own wavevector, the next band lies 0.05 eV lower. Among the states within 0.1 eV of the edge, that vertical distance falls to zero.", "The remaining notes are on the crystal's structure and ground state.", "Its volume ends 6% smaller than in the measured structure from which it began. The calculation leaves out thermal and zero-point expansion."], "on_the_method": {"known_error": "We have no test on crystals of molecules or on bands as narrow as its electrons' and holes', whose masses depend strongly on the functional, and whose real carriers often hop as small polarons."}}, "run_times": {"this_property": ["r²SCAN+rVV10 single point with band energies, 5 runs (60 atoms, 16 k-points): from 15 s (bands at 1 k-point) to 3.1 min (bands at 320 k-points) on 16 vCPUs (Intel Xeon), summing to 7.0 min.", "BoltzTraP2, band interpolation and Boltzmann transport (60 atoms, 5 bands, 70 irreducible k-points): 3 s on 4 vCPUs (AMD EPYC).", "Together these used 1.9 vCPU-hours."]}}